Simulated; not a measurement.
{"material": "KTaO₃/CaZrO₃ on SrTiO₃(001)", "family": "junctions of perovskite oxides", "design": {"substrate": "SrTiO3", "face": "001", "first": "KTaO3", "second": "CaZrO3"}, "junction": "KTaO₃/CaZrO₃ on SrTiO₃(001)", "structure": "perovskite", "substrate": "SrTiO₃", "face": "(001)", "method": {"program": "dft", "version": "0.2.0 for most permittivities and relaxations of superlattices", "settings": "PAW at 520 eV. Each layer is relaxed in r²SCAN as a strained bulk crystal. Its band edges are those of a dielectric-dependent hybrid, which is PBE0 with its share of exact exchange set once to the inverse of the layer's electronic permittivity in r²SCAN. r²SCAN adds the shifts from a finer k-mesh and from spin–orbit coupling. The potentials at the atoms of an r²SCAN superlattice line up the two layers, whose middles are held while the interfaces relax, and the barriers are the mean of its two interfaces'."}, "check_against_measurements": {"summary": "The barrier for holes was compared with five measured junctions (Schafranek et al., 2011; Treske et al., 2015; Baniecki et al., 2017; Kim et al., 2019; Hoffmann et al., 2026), which are too few for a verdict. Two of the five are photoemission values that their authors think 0.3 and 0.4 eV too small, and two more junctions were left out since laboratories disagree. Its mean error was 0.58 eV in a value, more than the measured values' mean size of 0.34 eV, and 0.43 eV in a change between two junctions, which beats predicting no change (0.73 eV) only through one of the five. Two barriers calculated as 1.1 eV were measured as 0.16 and 0.30 eV, and one calculated as −0.54 eV as 0.15 eV. HSE06, which hadn't been chosen beforehand, did better on the same five, with 0.37 eV in a value and 0.16 eV in a change. The barrier for electrons did worse than predicting no change, with a mean error of 1.2 eV on six junctions, whose values were derived from valence offsets and gaps, or from tunnelling fits that their authors call underestimates (Kim et al., 2017 and 2019; Cho et al., 2021). Alloys and the gaps are unchecked.", "properties": {"barrier for holes": {"bar": "missed, with too few cases, an error in a change of 0.43 eV, against a bar of 0.35 and 0.73 for predicting no change, and an error in a value of 0.58 eV, against a bar of 0.17", "least_change_taken_as_resolved": "0.75 eV"}}, "failed": {"barrier for electrons": "an error in a change of 0.83 eV, against a bar of 0.13 and 0.27 for predicting no change"}}, "warnings": "An alloy is one small ordered cell, the interfaces are undoped, and the atoms don't vibrate. Whether a layer could be grown, or would relax its strain, separate or take another structure, is untested. Each bulk layer keeps a centre of inversion, so a ferroelectric is calculated unpolarised. The superlattice's free planes can polarise. In five junctions with a titanate, barring their moves in the plane changed the r²SCAN line-up by up to 0.05 eV. Relaxed in the DFT code's r²SCAN, eleven alloys' lattice constants lay from 0.1% below to 0.8% above the interpolated ones, so an alloy's strains can be out by that much. Two B cations in equal amounts are in rock-salt order, whose gap may be far from a random alloy's. The layers share an AO plane at one interface and a BO₂ plane at the other, and the barriers are the mean of the two. Those planes leave no charge even where the cations' valences differ, so any electron gas is left out.", "definitions": "The barrier for electrons is the second layer's conduction edge less the first's, and that for holes is the first's valence edge less the second's. Of the four methods, the last is the result, and the only one that the check against measurements speaks of. The substrate only sets the lattice in the plane. Strain is positive under tension, against a lattice that in an alloy is interpolated linearly between calculated ones.", "barriers_from_the_first_layer_into_the_second_eV": {"r²SCAN": {"electrons": 1.976, "holes": -0.11}, "HSE06": {"electrons": 2.057, "holes": -0.056}, "dielectric-dependent hybrid": {"electrons": 2.136, "holes": 0.104}, "that hybrid with spin–orbit coupling": {"electrons": 2.279, "holes": 0.096}}, "calculated_alignment": "between straddling and staggered, as one barrier is under 0.1 eV", "layers": [{"material": "KTaO₃", "is_an_ordered_model_of_an_alloy": false, "strains_along_the_cell_vectors_in_the_plane_percent": [-2.11, -2.11], "principal_strains_in_the_plane_percent": [-2.11, -2.11], "strain_along_the_growth_percent": 0.8, "mean_bonds_A": {"Ta–O": 1.972}, "mean_B_O_B_angles_degrees": {"in the plane": 179.8, "across the plane": 180.0}, "electronic_permittivity_r2scan": 4.86, "share_of_exact_exchange": 0.206, "orbitals_of_the_edges_r2scan": {"valence": {"O 2p": 0.999}, "conduction": {"Ta 5d": 1.0}}, "gap_eV": {"r²SCAN": 2.68, "HSE06": 3.64, "dielectric-dependent hybrid": 3.999, "that hybrid with spin–orbit coupling": 3.854}, "structure_before_relaxing_A": {"symbols": ["O", "O", "O", "O", "O", "O", "O", "O", "O", "O", "O", "O", "Ta", "Ta", "Ta", "Ta", "K", "K", "K", "K"], "cell": [[5.524, 0.0, 0.0], [0.0, 5.524, 0.0], [0.0, 0.0, 8.082705]], "positions": [[1.2429, 1.5191, -0.202078], [4.0049, 1.2429, 0.202078], [1.5191, 4.2811, -0.202078], [4.2811, 4.0049, 0.202078], [0.276186, 0.0, 2.020676], [2.485814, 2.762, 2.020676], [1.2429, 1.5191, 4.24343], [4.0049, 1.2429, 3.839274], [1.5191, 4.2811, 4.24343], [4.2811, 4.0049, 3.839274], [-0.276186, 0.0, 6.062029], [3.038186, 2.762, 6.062029], [0.0, 0.0, 0.0], [2.762, 2.762, 0.0], [0.0, 0.0, 4.041352], [2.762, 2.762, 4.041352], [2.762, 0.0, 2.020676], [0.0, 2.762, 2.020676], [2.762, 0.0, 6.062029], [0.0, 2.762, 6.062029]]}, "structure_after_relaxing_A": {"symbols": ["O", "O", "O", "O", "O", "O", "O", "O", "O", "O", "O", "O", "Ta", "Ta", "Ta", "Ta", "K", "K", "K", "K"], "cell": [[5.524, 0.0, 0.0], [0.0, 5.524, 0.0], [0.0, 0.0, 8.043456]], "positions": [[1.378832, 1.383162, 8.042561], [4.140832, 1.378838, 0.000896], [1.383168, 4.145162, 8.042561], [4.145168, 4.140838, 0.000896], [0.00083, 0.000186, 2.010864], [2.76117, 2.762186, 2.010864], [1.378832, 1.383162, 4.022624], [4.140832, 1.378838, 4.020832], [1.383168, 4.145162, 4.022624], [4.145168, 4.140838, 4.020832], [5.52317, -0.000186, 6.032592], [2.76283, 2.761814, 6.032592], [0.0, 0.0, -0.0], [2.762, 2.762, -0.0], [0.0, 0.0, 4.021728], [2.762, 2.762, 4.021728], [2.761977, -3e-06, 2.010864], [2.3e-05, 2.761997, 2.010864], [2.762023, 3e-06, 6.032592], [-2.3e-05, 2.762003, 6.032592]]}}, {"material": "CaZrO₃", "is_an_ordered_model_of_an_alloy": false, "strains_along_the_cell_vectors_in_the_plane_percent": [-2.59, -2.59], "principal_strains_in_the_plane_percent": [-2.59, -2.59], "strain_along_the_growth_percent": 1.8, "mean_bonds_A": {"Zr–O": 2.082}, "mean_B_O_B_angles_degrees": {"in the plane": 143.2, "across the plane": 146.9}, "electronic_permittivity_r2scan": 4.27, "share_of_exact_exchange": 0.234, "orbitals_of_the_edges_r2scan": {"valence": {"O 2p": 0.987, "Zr 4p": 0.01}, "conduction": {"O 2p": 0.037, "Zr 4d": 0.962}}, "gap_eV": {"r²SCAN": 4.546, "HSE06": 5.642, "dielectric-dependent hybrid": 6.239, "that hybrid with spin–orbit coupling": 6.229}, "structure_before_relaxing_A": {"symbols": ["O", "O", "O", "O", "O", "O", "O", "O", "O", "O", "O", "O", "Zr", "Zr", "Zr", "Zr", "Ca", "Ca", "Ca", "Ca"], "cell": [[5.524, 0.0, 0.0], [0.0, 5.524, 0.0], [0.0, 0.0, 8.14738]], "positions": [[1.2429, 1.5191, -0.203685], [4.0049, 1.2429, 0.203685], [1.5191, 4.2811, -0.203685], [4.2811, 4.0049, 0.203685], [0.2762, 0.0, 2.036845], [2.4858, 2.762, 2.036845], [1.2429, 1.5191, 4.277374], [4.0049, 1.2429, 3.870005], [1.5191, 4.2811, 4.277374], [4.2811, 4.0049, 3.870005], [-0.2762, 0.0, 6.110535], [3.0382, 2.762, 6.110535], [0.0, 0.0, 0.0], [2.762, 2.762, 0.0], [0.0, 0.0, 4.07369], [2.762, 2.762, 4.07369], [2.762, 0.0, 2.036845], [0.0, 2.762, 2.036845], [2.762, 0.0, 6.110535], [0.0, 2.762, 6.110535]]}, "structure_after_relaxing_A": {"symbols": ["O", "O", "O", "O", "O", "O", "O", "O", "O", "O", "O", "O", "Zr", "Zr", "Zr", "Zr", "Ca", "Ca", "Ca", "Ca"], "cell": [[5.524, 0.0, 0.0], [0.0, 5.524, 0.0], [0.0, 0.0, 8.164009]], "positions": [[1.05822, 1.699991, 7.699734], [3.82022, 1.062009, 0.464274], [1.70378, 4.461991, 7.699734], [4.46578, 3.824009, 0.464274], [0.56813, 0.210484, 2.041002], [2.19387, 2.972484, 2.041002], [1.05822, 1.699991, 4.546279], [3.82022, 1.062009, 3.61773], [1.70378, 4.461991, 4.546279], [4.46578, 3.824009, 3.61773], [4.95587, -0.210484, 6.123006], [3.33013, 2.551516, 6.123006], [0.0, 0.0, -0.0], [2.762, 2.762, -0.0], [0.0, 0.0, 4.082004], [2.762, 2.762, 4.082004], [2.823277, -0.2643, 2.041002], [-0.061277, 2.4977, 2.041002], [2.700723, 0.2643, 6.123006], [0.061277, 3.0263, 6.123006]]}}], "superlattice": {"thicknesses_A": {"CaZrO₃": 22.5, "KTaO₃": 26.1}, "atoms_held": [1, 3, 6, 8, 11, 14, 17, 20, 23, 26, 29, 31, 34, 36, 39, 42, 45, 48, 51, 53, 56, 59, 63, 66, 70, 73, 76, 79, 82, 85, 89, 92, 95, 98, 102, 105, 108, 111, 115, 118], "structure_before_relaxing_A": {"symbols": ["O", "O", "O", "O", "O", "O", "O", "O", "O", "O", "O", "O", "O", "O", "O", "O", "O", "O", "O", "O", "O", "O", "O", "O", "O", "O", "O", "O", "O", "O", "O", "O", "O", "Zr", "Zr", "Zr", "Zr", "Zr", "Zr", "Zr", "Zr", "Zr", "Zr", "Zr", "Ca", "Ca", "Ca", "Ca", "Ca", "Ca", "Ca", "Ca", "Ca", "Ca", "Ca", "O", "O", "O", "O", "O", "O", "O", "O", "O", "O", "O", "O", "O", "O", "O", "O", "O", "O", "O", "O", "O", "O", "O", "O", "O", "O", "O", "O", "O", "O", "O", "O", "O", "O", "O", "O", "O", "O", "O", "Ta", "Ta", "Ta", "Ta", "Ta", "Ta", "Ta", "Ta", "Ta", "Ta", "Ta", "Ta", "Ta", "K", "K", "K", "K", "K", "K", "K", "K", "K", "K", "K", "K", "K"], "cell": [[5.524, 0.0, 0.0], [0.0, 5.524, 0.0], [0.0, 0.0, 48.592257]], "positions": [[1.05822, 1.699991, 48.127982], [1.05822, 1.699991, 7.699734], [1.05822, 1.699991, 15.863743], [3.82022, 1.062009, 8.628283], [3.82022, 1.062009, 16.792292], [1.70378, 4.461991, 48.127982], [1.70378, 4.461991, 7.699734], [1.70378, 4.461991, 15.863743], [4.46578, 3.824009, 8.628283], [4.46578, 3.824009, 16.792292], [0.56813, 0.210484, 2.041002], [0.56813, 0.210484, 10.205011], [0.56813, 0.210484, 18.36902], [2.19387, 2.972484, 2.041002], [2.19387, 2.972484, 10.205011], [2.19387, 2.972484, 18.36902], [1.05822, 1.699991, 4.546279], [1.05822, 1.699991, 12.710288], [1.05822, 1.699991, 20.874297], [3.82022, 1.062009, 3.61773], [3.82022, 1.062009, 11.781739], [3.82022, 1.062009, 19.945748], [1.70378, 4.461991, 4.546279], [1.70378, 4.461991, 12.710288], [1.70378, 4.461991, 20.874297], [4.46578, 3.824009, 3.61773], [4.46578, 3.824009, 11.781739], [4.46578, 3.824009, 19.945748], [4.95587, 5.313516, 6.123006], [4.95587, 5.313516, 14.287015], [3.33013, 2.551516, 6.123006], [3.33013, 2.551516, 14.287015], [3.33013, 2.551516, 22.451024], [0.0, 0.0, 0.0], [0.0, 0.0, 8.164009], [0.0, 0.0, 16.328018], [2.762, 2.762, 8.164009], [2.762, 2.762, 16.328018], [0.0, 0.0, 4.082004], [0.0, 0.0, 12.246013], [0.0, 0.0, 20.410022], [2.762, 2.762, 4.082004], [2.762, 2.762, 12.246013], [2.762, 2.762, 20.410022], [2.823277, 5.2597, 2.041002], [2.823277, 5.2597, 10.205011], [2.823277, 5.2597, 18.36902], [5.462723, 2.4977, 2.041002], [5.462723, 2.4977, 10.205011], [5.462723, 2.4977, 18.36902], [2.700723, 0.2643, 6.123006], [2.700723, 0.2643, 14.287015], [0.061277, 3.0263, 6.123006], [0.061277, 3.0263, 14.287015], [0.061277, 3.0263, 22.451024], [1.378832, 1.383162, 24.460994], [1.378832, 1.383162, 32.50445], [1.378832, 1.383162, 40.547906], [4.140832, 1.378838, 24.462785], [4.140832, 1.378838, 32.506241], [4.140832, 1.378838, 40.549697], [4.140832, 1.378838, 0.000896], [1.383168, 4.145162, 24.460994], [1.383168, 4.145162, 32.50445], [1.383168, 4.145162, 40.547906], [4.145168, 4.140838, 24.462785], [4.145168, 4.140838, 32.506241], [4.145168, 4.140838, 40.549697], [4.145168, 4.140838, 0.000896], [0.00083, 0.000186, 26.472753], [0.00083, 0.000186, 34.516209], [0.00083, 0.000186, 42.559665], [2.76117, 2.762186, 26.472753], [2.76117, 2.762186, 34.516209], [2.76117, 2.762186, 42.559665], [1.378832, 1.383162, 28.484513], [1.378832, 1.383162, 36.527969], [1.378832, 1.383162, 44.571425], [4.140832, 1.378838, 28.482721], [4.140832, 1.378838, 36.526177], [4.140832, 1.378838, 44.569633], [1.383168, 4.145162, 28.484513], [1.383168, 4.145162, 36.527969], [1.383168, 4.145162, 44.571425], [4.145168, 4.140838, 28.482721], [4.145168, 4.140838, 36.526177], [4.145168, 4.140838, 44.569633], [5.52317, 5.523814, 22.451025], [5.52317, 5.523814, 30.494481], [5.52317, 5.523814, 38.537937], [5.52317, 5.523814, 46.581393], [2.76283, 2.761814, 30.494481], [2.76283, 2.761814, 38.537937], [2.76283, 2.761814, 46.581393], [0.0, 0.0, 24.461889], [0.0, 0.0, 32.505345], [0.0, 0.0, 40.548801], [2.762, 2.762, 24.461889], [2.762, 2.762, 32.505345], [2.762, 2.762, 40.548801], [2.762, 2.762, -0.0], [0.0, 0.0, 28.483617], [0.0, 0.0, 36.527073], [0.0, 0.0, 44.570529], [2.762, 2.762, 28.483617], [2.762, 2.762, 36.527073], [2.762, 2.762, 44.570529], [2.761977, 5.523997, 26.472753], [2.761977, 5.523997, 34.516209], [2.761977, 5.523997, 42.559665], [2.3e-05, 2.761997, 26.472753], [2.3e-05, 2.761997, 34.516209], [2.3e-05, 2.761997, 42.559665], [2.762023, 3e-06, 22.451025], [2.762023, 3e-06, 30.494481], [2.762023, 3e-06, 38.537937], [2.762023, 3e-06, 46.581393], [5.523977, 2.762003, 30.494481], [5.523977, 2.762003, 38.537937], [5.523977, 2.762003, 46.581393]]}, "structure_after_relaxing_A": {"symbols": ["O", "O", "O", "O", "O", "O", "O", "O", "O", "O", "O", "O", "O", "O", "O", "O", "O", "O", "O", "O", "O", "O", "O", "O", "O", "O", "O", "O", "O", "O", "O", "O", "O", "Zr", "Zr", "Zr", "Zr", "Zr", "Zr", "Zr", "Zr", "Zr", "Zr", "Zr", "Ca", "Ca", "Ca", "Ca", "Ca", "Ca", "Ca", "Ca", "Ca", "Ca", "Ca", "O", "O", "O", "O", "O", "O", "O", "O", "O", "O", "O", "O", "O", "O", "O", "O", "O", "O", "O", "O", "O", "O", "O", "O", "O", "O", "O", "O", "O", "O", "O", "O", "O", "O", "O", "O", "O", "O", "O", "Ta", "Ta", "Ta", "Ta", "Ta", "Ta", "Ta", "Ta", "Ta", "Ta", "Ta", "Ta", "Ta", "K", "K", "K", "K", "K", "K", "K", "K", "K", "K", "K", "K", "K"], "cell": [[5.524, 0.0, 0.0], [0.0, 5.524, 0.0], [0.0, 0.0, 48.592257]], "positions": [[1.095535, 1.745017, 48.541271], [1.05822, 1.699991, 7.699734], [1.05549, 1.68977, 15.836131], [3.82022, 1.062009, 8.628283], [3.775667, 1.032018, 16.737609], [1.735525, 4.447143, 48.543674], [1.70378, 4.461991, 7.699734], [1.680858, 4.451811, 15.864239], [4.46578, 3.824009, 8.628283], [4.456274, 3.821728, 16.826395], [0.464702, 0.173712, 2.078792], [0.56813, 0.210484, 10.205011], [0.521185, 0.25422, 18.342969], [2.308398, 2.912623, 2.034611], [2.19387, 2.972484, 10.205011], [2.21226, 2.907898, 18.344786], [1.064629, 1.674713, 4.543284], [1.05822, 1.699991, 12.710288], [0.943477, 1.81202, 20.846465], [3.757532, 0.99036, 3.668544], [3.82022, 1.062009, 11.781739], [3.854139, 1.11688, 19.90098], [1.691449, 4.433307, 4.530152], [1.70378, 4.461991, 12.710288], [1.760741, 4.532938, 20.468604], [4.516584, 3.753471, 3.668216], [4.46578, 3.824009, 11.781739], [4.470815, 3.824068, 20.181166], [4.943075, 5.302509, 6.13767], [4.95587, 5.313516, 14.287015], [3.335899, 2.542329, 6.128786], [3.33013, 2.551516, 14.287015], [3.070845, 2.78655, 22.535602], [0.015675, -0.024422, 0.036686], [0.0, 0.0, 8.164009], [-0.024101, 0.013826, 16.311506], [2.762, 2.762, 8.164009], [2.757386, 2.759303, 16.3112], [-0.03253, -0.006561, 4.113309], [0.0, 0.0, 12.246013], [0.039137, 0.016189, 20.358482], [2.786745, 2.751918, 4.107288], [2.762, 2.762, 12.246013], [2.69045, 2.7375, 20.367738], [2.759648, 5.290126, 2.006829], [2.823277, 5.2597, 10.205011], [2.77316, 5.267578, 18.367655], [5.502654, 2.525975, 2.006899], [5.462723, 2.4977, 10.205011], [5.43118, 2.540734, 18.441874], [2.686935, 0.257795, 6.109196], [2.700723, 0.2643, 14.287015], [0.069178, 3.020534, 6.113713], [0.061277, 3.0263, 14.287015], [-0.084019, 2.959677, 22.48641], [1.219353, 1.559962, 24.280161], [1.378832, 1.383162, 32.50445], [1.382926, 1.388835, 40.537161], [4.027144, 1.261198, 24.554476], [4.140832, 1.378838, 32.506241], [4.142156, 1.388409, 40.550243], [3.854705, 1.202907, 0.398757], [1.488066, 4.244588, 24.422436], [1.383168, 4.145162, 32.50445], [1.383802, 4.147764, 40.536659], [4.287637, 4.012489, 24.58751], [4.145168, 4.140838, 32.506241], [4.142303, 4.147196, 40.549759], [4.341214, 3.881151, 0.411847], [0.080591, 0.024564, 26.492846], [0.00083, 0.000186, 34.516209], [0.020543, 0.010022, 42.541076], [2.716028, 2.733189, 26.491293], [2.76117, 2.762186, 34.516209], [2.743311, 2.773784, 42.559115], [1.398523, 1.371668, 28.529696], [1.378832, 1.383162, 36.527969], [1.391802, 1.398489, 44.588342], [4.159673, 1.382084, 28.486571], [4.140832, 1.378838, 36.526177], [4.152101, 1.412068, 44.519504], [1.387635, 4.13401, 28.513767], [1.383168, 4.145162, 36.527969], [1.382315, 4.153113, 44.589787], [4.149482, 4.144619, 28.465209], [4.145168, 4.140838, 36.526177], [4.132945, 4.167773, 44.521152], [5.380779, 5.352656, 22.542762], [5.51964, 5.518038, 30.501483], [5.52317, 5.523814, 38.537937], [5.438593, 5.533975, 46.527945], [2.779373, 2.764199, 30.50135], [2.76283, 2.761814, 38.537937], [2.863902, 2.765003, 46.619351], [-0.006231, 0.037756, 24.473505], [0.0, 0.0, 32.505345], [0.002054, 0.005787, 40.555816], [2.781447, 2.79376, 24.472066], [2.762, 2.762, 32.505345], [2.761507, 2.767885, 40.534287], [2.707, 2.755322, 0.018082], [0.015854, -0.002606, 28.497526], [0.0, 0.0, 36.527073], [-0.000891, 0.021797, 44.578566], [2.770134, 2.75537, 28.496759], [2.762, 2.762, 36.527073], [2.771683, 2.783454, 44.542117], [2.781124, 5.509844, 26.518771], [2.761977, 5.523997, 34.516209], [2.763758, 5.537108, 42.547321], [0.014131, 2.761725, 26.521636], [2.3e-05, 2.761997, 34.516209], [0.002482, 2.774866, 42.54715], [2.748782, 0.085286, 22.465813], [2.768856, -0.0028, 30.505098], [2.762023, 3e-06, 38.537937], [2.762304, 0.04487, 46.520187], [5.5292, 2.760255, 30.504857], [5.523977, 2.762003, 38.537937], [5.522211, 2.804144, 46.518263]]}}, "run_times": ["r²SCAN relaxation of a strained layer in the DFT code, 4 runs (20 atoms): 23 to 101 s each on 16 vCPUs (AMD EPYC).", "r²SCAN bands and permittivity of a strained layer in the DFT code, 2 runs (20 atoms): 83 to 101 s each on 16 vCPUs (Intel Xeon).", "r²SCAN, HSE06, dielectric-dependent hybrid and spin–orbit levels of a strained layer in the DFT code, 2 runs (20 atoms): 105 to 190 s each on 16 vCPUs (AMD EPYC, Intel Xeon).", "r²SCAN relaxation of the superlattice (120 atoms): 246 s on 16 vCPUs (Intel Xeon)."]}